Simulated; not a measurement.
{"material": "amorphous Ti₀.₉Al₀.₁O₁.₉₅ on Ge", "family": "amorphous insulators on silicon, germanium and other cubic channels", "design": {"channel": "Ge", "host": "Ti", "guest": "Al", "share": 0.1, "nitrogen": 0}, "what": "one cell of amorphous Ti₀.₉Al₀.₁O₁.₉₅", "formula": "Al4Ti32O70", "method": "Quenched from the melt with the learned potential PET-MAD, which also gave the vibrations, and relaxed with its cell in r²SCAN (our DFT code). The gap with vibrations is from one snapshot, so its difference from the gap at rest is noisy. A gap is at Γ. It passes over one filled level for every 20 anions, and up to as many empty ones that are spread over fewer than ten atoms. The number of empty levels that are passed over is 1 in r²SCAN, 1 in HSE06, and in dielectric-dependent PBE0 1 at rest and 2 in the snapshot. So those four gaps may not all end on the same level. With 1 empty level passed over in each, and the same filled ones, the gaps would be 3.51, 4.71, 5.44 and 5.02 eV. Our DFT code is version 0.2.0, and VASP is version 6.6.1, in our patched build r10. PET-MAD gives forces in two ways, as the gradient of its energy and by a quicker direct prediction, which needn't agree with it. This cell was quenched with the gradient, and the glasses in the method's own check against measurements with the direct forces. The optical permittivity is from r²SCAN in VASP.", "check_against_measurements": {"summary": "This method failed its check, against internal photoemission from one group on 12 channels and photoemission from seven groups on silicon. Between channels, a change in the insulator's conduction edge over the channel's valence edge was 0.68 eV off (root mean square), where 0.5 was allowed and predicting no change gives 0.70. A change of insulator was 0.69 eV off for electrons, against 0.64, and 0.87 for holes, against 0.92. Without silica, both were about twice as far off as predicting no change. Against internal photoemission, the conduction edges of insulators other than silica lay 0.5 eV too low on silicon, on average, and 0.5 eV too high on germanium. Barriers for holes were 0.7 eV too high on average, and Al₂O₃'s and HfO₂'s on silicon 0.9 to 2.3 eV too high. Nine of the alloy channels weren't compared, SiGe among them. The channel's gap, which the barrier for electrons subtracts, is unchecked, as are the density, the permittivity and the bonds.", "properties": {}}, "caveats": ["By our own rule, a cell is partly crystallised if its cations' strongest Bragg peak is over half a perfect crystal's. Glassy ones have 0.15 to 0.4 of it, and some lie between.", "The hybrid's gaps of these glasses can miss those of real films by about 2 eV either way. Silica's is 9.9 eV against a measured 8.9 (Afanas'ev and Stesmans, 2000)."], "quench_ps": 13.8, "partly_crystallised": false, "density_g_cm3": 2.967, "optical_permittivity_zz": 4.07, "gap_ev": {"r2scan": 3.511, "hse06": 4.714, "dielectric_dependent_pbe0": 5.442, "dielectric_dependent_pbe0_with_vibrations": 5.212}, "cations": {"Al": {"anions_around": 4.5, "median_bond_angstrom": 1.791}, "Ti": {"anions_around": 5.0, "median_bond_angstrom": 1.889}}, "largest_force_left_ev_angstrom": 0.048, "structure_from_learned_potential": {"lattice_angstrom": [[11.599, 0.0, 0.0], [0.0, 11.599, 0.0], [0.0, 0.0, 11.599]], "sites_fractional": [["O", 0.8195, 0.4213, 0.2497], ["Ti", 0.5362, 0.1127, 0.5345], ["O", 0.399, 0.5761, 0.0918], ["O", 0.0235, 0.7469, 0.9069], ["Ti", 0.5376, 0.2578, 0.1547], ["Ti", 0.3148, 0.2521, 0.3621], ["Ti", 0.5184, 0.7362, 0.7746], ["Ti", 0.9573, 0.2287, 0.9836], ["Ti", 0.8993, 0.1009, 0.2839], ["Ti", 0.8106, 0.4904, 0.0987], ["O", 0.1035, 0.5244, 0.9487], ["O", 0.7424, 0.9008, 0.547], ["O", 0.0467, 0.7689, 0.6397], ["O", 0.5317, 0.4256, 0.8549], ["O", 0.6818, 0.0165, 0.7793], ["O", 0.8294, 0.8497, 0.9991], ["O", 0.942, 0.5312, 0.7409], ["Ti", 0.0051, 0.8362, 0.7738], ["O", 0.8425, 0.6302, 0.1666], ["O", 0.4333, 0.9094, 0.0653], ["O", 0.9577, 0.3198, 0.8362], ["O", 0.0957, 0.9533, 0.8115], ["O", 0.4431, 0.771, 0.2303], ["Ti", 0.9013, 0.3893, 0.3771], ["O", 0.5225, 0.4478, 0.4617], ["O", 0.5288, 0.153, 0.8714], ["O", 0.0355, 0.9865, 0.277], ["O", 0.9965, 0.51, 0.4643], ["O", 0.1816, 0.0015, 0.0655], ["O", 0.0606, 0.3887, 0.3081], ["O", 0.8112, 0.0127, 0.3695], ["O", 0.4212, 0.2135, 0.4676], ["Ti", 0.8342, 0.4869, 0.6216], ["Ti", 0.4565, 0.0328, 0.8029], ["Ti", 0.7764, 0.0262, 0.6516], ["O", 0.2478, 0.5289, 0.2896], ["O", 0.8464, 0.8409, 0.21], ["O", 0.0071, 0.7519, 0.3971], ["O", 0.4808, 0.6526, 0.9082], ["Ti", 0.1781, 0.0353, 0.2127], ["O", 0.3116, 0.0639, 0.8477], ["Ti", 0.4284, 0.7426, 0.0534], ["O", 0.3911, 0.339, 0.2678], ["O", 0.6687, 0.7733, 0.3887], ["O", 0.673, 0.7587, 0.8337], ["O", 0.9143, 0.3845, 0.0321], ["O", 0.5245, 0.2963, 0.6463], ["Ti", 0.1735, 0.0463, 0.9116], ["Al", 0.6819, 0.9323, 0.3913], ["O", 0.2767, 0.7432, 0.0019], ["Ti", 0.9068, 0.7189, 0.0546], ["Ti", 0.7367, 0.8868, 0.8679], ["Ti", 0.967, 0.4774, 0.8846], ["O", 0.1788, 0.6081, 0.519], ["O", 0.3022, 0.9712, 0.2719], ["Ti", 0.2838, 0.6163, 0.6492], ["Ti", 0.6793, 0.1496, 0.918], ["O", 0.4547, 0.3721, 0.0715], ["Ti", 0.4542, 0.9582, 0.206], ["O", 0.3947, 0.7155, 0.6654], ["O", 0.2046, 0.3763, 0.114], ["Ti", 0.428, 0.373, 0.5539], ["Ti", 0.163, 0.6671, 0.9255], ["O", 0.2065, 0.6452, 0.781], ["O", 0.6169, 0.3106, 0.2785], ["O", 0.4788, 0.8765, 0.8228], ["Ti", 0.6437, 0.4449, 0.3564], ["Ti", 0.7168, 0.7448, 0.5409], ["O", 0.8496, 0.1352, 0.9367], ["O", 0.6084, 0.7055, 0.6334], ["Al", 0.6174, 0.3585, 0.7506], ["O", 0.6652, 0.9883, 0.9894], ["O", 0.9007, 0.2324, 0.3694], ["Ti", 0.5225, 0.5, 0.9848], ["Ti", 0.0116, 0.6672, 0.5243], ["O", 0.8964, 0.1137, 0.6808], ["Al", 0.105, 0.2974, 0.1955], ["Ti", 0.9877, 0.8283, 0.2621], ["Ti", 0.743, 0.9422, 0.119], ["O", 0.2567, 0.3629, 0.4601], ["O", 0.8873, 0.3426, 0.6089], ["O", 0.0428, 0.7536, 0.1382], ["O", 0.3535, 0.4764, 0.6452], ["Ti", 0.1602, 0.4839, 0.4054], ["O", 0.6056, 0.5708, 0.2772], ["O", 0.6251, 0.9175, 0.2318], ["Ti", 0.5922, 0.7259, 0.2409], ["O", 0.8586, 0.8883, 0.7557], ["O", 0.4725, 0.1166, 0.19], ["O", 0.6014, 0.7308, 0.0886], ["O", 0.8494, 0.6549, 0.5608], ["Al", 0.87, 0.2539, 0.7295], ["O", 0.4579, 0.0456, 0.6481], ["O", 0.1956, 0.1887, 0.2706], ["O", 0.6658, 0.4854, 0.0445], ["O", 0.6504, 0.2276, 0.0504], ["O", 0.5517, 0.0058, 0.4238], ["O", 0.7691, 0.4557, 0.4576], ["O", 0.7255, 0.2593, 0.7959], ["Ti", 0.3273, 0.4522, 0.164], ["O", 0.0046, 0.1969, 0.1456], ["O", 0.6859, 0.1284, 0.5712], ["O", 0.0987, 0.1769, 0.9301], ["O", 0.8066, 0.0748, 0.1575], ["O", 0.8713, 0.5858, 0.9652], ["O", 0.7043, 0.4697, 0.6948]]}, "structure_after_r2scan": {"lattice_angstrom": [[11.348, 0.405, -0.105], [0.405, 11.581, -0.583], [-0.105, -0.583, 11.794]], "sites_fractional": [["O", 0.8192, 0.4468, 0.2712], ["Ti", 0.5334, 0.1258, 0.5335], ["O", 0.3776, 0.5654, 0.0674], ["O", 0.9984, 0.7388, 0.9264], ["Ti", 0.5487, 0.2582, 0.1705], ["Ti", 0.3642, 0.1871, 0.3059], ["Ti", 0.5154, 0.7415, 0.7527], ["Ti", 0.9669, 0.2215, 0.9879], ["Ti", 0.9086, 0.0929, 0.2904], ["Ti", 0.8268, 0.4823, 0.1195], ["O", 0.1246, 0.5129, 0.9187], ["O", 0.7495, 0.9037, 0.5414], ["O", 0.0229, 0.7784, 0.6324], ["O", 0.5302, 0.4451, 0.8716], ["O", 0.6757, 0.0253, 0.778], ["O", 0.7873, 0.825, 0.9956], ["O", 0.929, 0.5484, 0.752], ["Ti", 0.9988, 0.8122, 0.7843], ["O", 0.789, 0.6477, 0.1645], ["O", 0.4406, 0.8844, 0.0718], ["O", 0.9419, 0.3257, 0.8604], ["O", 0.0853, 0.9295, 0.8278], ["O", 0.4783, 0.7915, 0.2615], ["Ti", 0.9153, 0.3953, 0.3823], ["O", 0.5175, 0.4492, 0.464], ["O", 0.5157, 0.1708, 0.8697], ["O", 0.0533, 0.98, 0.2686], ["O", 0.0012, 0.5047, 0.4808], ["O", 0.2032, 0.9994, 0.053], ["O", 0.0609, 0.4011, 0.3023], ["O", 0.8254, 0.0113, 0.3728], ["O", 0.4212, 0.219, 0.4534], ["Ti", 0.8179, 0.4873, 0.6351], ["Ti", 0.4683, 0.0448, 0.7864], ["Ti", 0.7742, 0.0289, 0.6562], ["O", 0.259, 0.5271, 0.2909], ["O", 0.8666, 0.8531, 0.1889], ["O", 0.985, 0.748, 0.3887], ["O", 0.4405, 0.6908, 0.8787], ["Ti", 0.168, 0.0578, 0.193], ["O", 0.318, 0.0345, 0.8299], ["Ti", 0.41, 0.7263, 0.0258], ["O", 0.3949, 0.3234, 0.2561], ["O", 0.6927, 0.7751, 0.3693], ["O", 0.6707, 0.7267, 0.8142], ["O", 0.9593, 0.3634, 0.0888], ["O", 0.5081, 0.3047, 0.6443], ["Ti", 0.1832, 0.0291, 0.9032], ["Al", 0.6964, 0.9338, 0.3813], ["O", 0.2476, 0.7493, 0.0213], ["Ti", 0.8889, 0.7172, 0.0654], ["Ti", 0.7061, 0.8722, 0.8568], ["Ti", 0.9758, 0.4814, 0.8745], ["O", 0.1726, 0.6256, 0.516], ["O", 0.3158, 0.0159, 0.2682], ["Ti", 0.2666, 0.6441, 0.652], ["Ti", 0.6753, 0.1555, 0.9134], ["O", 0.4773, 0.3769, 0.0885], ["Ti", 0.4644, 0.9374, 0.2147], ["O", 0.3701, 0.7482, 0.6639], ["O", 0.2083, 0.3714, 0.1052], ["Ti", 0.4129, 0.3864, 0.5467], ["Ti", 0.15, 0.6669, 0.93], ["O", 0.1708, 0.6864, 0.7813], ["O", 0.6397, 0.3042, 0.2918], ["O", 0.526, 0.8909, 0.8102], ["Ti", 0.6449, 0.4436, 0.3722], ["Ti", 0.7121, 0.7515, 0.5254], ["O", 0.8486, 0.1417, 0.9378], ["O", 0.5907, 0.7233, 0.6022], ["Al", 0.6011, 0.3691, 0.7533], ["O", 0.6621, 0.0003, 0.9822], ["O", 0.9196, 0.2364, 0.3654], ["Ti", 0.536, 0.4954, 0.0152], ["Ti", 0.9977, 0.6719, 0.516], ["O", 0.8972, 0.1092, 0.6957], ["Al", 0.0967, 0.3094, 0.178], ["Ti", 0.0015, 0.822, 0.2615], ["Ti", 0.743, 0.9563, 0.1082], ["O", 0.2582, 0.3843, 0.4727], ["O", 0.8809, 0.3437, 0.6379], ["O", 0.038, 0.7141, 0.1471], ["O", 0.3561, 0.5097, 0.6496], ["Ti", 0.17, 0.4861, 0.4053], ["O", 0.5956, 0.5658, 0.2885], ["O", 0.6435, 0.9244, 0.2197], ["Ti", 0.6169, 0.6975, 0.2308], ["O", 0.846, 0.8733, 0.7741], ["O", 0.487, 0.1196, 0.2069], ["O", 0.5682, 0.6598, 0.0764], ["O", 0.8368, 0.6524, 0.5613], ["Al", 0.86, 0.2545, 0.7452], ["O", 0.4562, 0.0571, 0.636], ["O", 0.2061, 0.2079, 0.2559], ["O", 0.6952, 0.4455, 0.0553], ["O", 0.6509, 0.2175, 0.0575], ["O", 0.5605, 0.0123, 0.417], ["O", 0.7707, 0.4461, 0.4735], ["O", 0.7124, 0.2673, 0.8019], ["Ti", 0.3261, 0.4482, 0.1612], ["O", 0.0376, 0.1671, 0.1376], ["O", 0.6869, 0.1347, 0.581], ["O", 0.1047, 0.1671, 0.9176], ["O", 0.8192, 0.0818, 0.1623], ["O", 0.8912, 0.5611, 0.9947], ["O", 0.682, 0.4768, 0.6989]]}, "run_times": ["r²SCAN and HSE06 on the channel's crystal in our DFT code (8 atoms): 44 s on 16 vCPUs (Intel Xeon).", "melt and quench of the insulator on the channel with PET-MAD, 10 runs (231 atoms): 935 to 1,271 s each on 16 vCPUs (AMD EPYC).", "r²SCAN relaxation of the stack in our DFT code, 10 runs (231 atoms): 268 to 1,085 s each on 16 vCPUs (AMD EPYC, Intel Xeon).", "melt, quench and vibrations of the glass with PET-MAD, on its energy's gradient, 6 runs (106 atoms): 1,972 to 2,192 s each on 4 vCPUs (Intel Xeon).", "r²SCAN relaxation of the glass in our DFT code, 6 runs (106 atoms): 150 to 600 s each on 16 vCPUs (AMD EPYC).", "levels of the glass in our DFT code, once with HSE06 and twice with dielectric-dependent PBE0, 6 runs (106 atoms): 259 to 404 s each on 16 vCPUs (AMD EPYC)."]}